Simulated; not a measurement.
{"material": "amorphous Zr₅₁Mo₃₅Ni₁₄", "family": "amorphous metals", "design": {"base": "Zr", "second": "Mo", "second_percent": 35, "third": "Ni", "third_percent": 14, "fourth": null, "fourth_percent": 0}, "nominal_atomic_percent": {"Mo": 35.0, "Ni": 14.0, "Zr": 51.0}, "method": "One cell of this glass, which learned potentials quenched from the melt and DFT then relaxed. One cell's values scatter about the glass's. So fast a quench leaves more disorder than a real glass has, and the composition may really crystallise or unmix. VASP then calculated the cells in r²SCAN at one k-point, without spin. A cell counts as relaxed if no force is over 0.15 eV/Å. For the moduli, our DFT code relaxed the atoms of this cell further, to a tolerance of 0.01 eV/Å, in r²SCAN at one k-point, at VASP's volume and with spin treated as in VASP. No atom moved by more than 0.04 Å. Our DFT code then relaxed the atoms again under each of six strains, at ±1%. A cell gives no moduli if an atom then moves by over 0.15 Å. One k-point is coarse for a metal, so a finer mesh could move the moduli either way. The moduli are Voigt's averages, an upper bound. Neighbours are counted within the mean of their solid-angle shells, and their means are over the atoms. The mean bond length averages each kind of bond's median. The formation energy is from the elements' crystals and molecules, whose runs had their own cutoff and k-meshes, with no correction.", "check_against_measurements": {"summary": "Against measurements on amorphous metals, this method's mean error, and its root-mean-square error in a change, were: density 3% high and 9% (31 cases); Young's modulus 9% low and 17% (58 cases, and 2 with no value). Over amorphous materials of all sorts, they were 1% high and 2% for 50 bond lengths, and 1% high and 13% for 53 coordination numbers. No formation energy or thermal conductivity was compared. Magnetisations were compared almost only for alloys rich in Fe, Co and Ni. The spins start parallel, so a dilute alloy can keep a moment here and really be no ferromagnet, as Co₄₅Y₅₅ did, with 0.12 T. Moduli for which DFT relaxed the atoms under strain, as here, weren't compared with measurements. In those that were, a learned potential proposed how the atoms shift, which relaxes them less fully, and so gives stiffer values. So this record's method is probably further below measured moduli, on average, than that comparison shows.", "properties": {"density": {"bar": "missed, with an error in a change of 9%, against a bar of 5.5% and 80% for predicting no change", "least_change_taken_as_resolved": "10%"}, "Young's modulus": {"bar": "unchecked", "least_change_taken_as_resolved": "22%"}}}, "atoms_in_the_cell": {"Mo": 35, "Ni": 14, "Zr": 51}, "density_g_per_cm3": 7.822, "youngs_modulus_gpa": 72.933, "mean_coordination": 12.42, "mean_bond_length_angstrom": 3.009, "formation_energy_ev_per_atom": 0.064, "bulk_modulus_gpa": 132.819, "shear_modulus_gpa": 25.891, "failures": [], "structure_from_the_learned_potential": {"cubic_cell_side_angstrom": 12.345, "positions_angstrom": {"Mo": [[7.619, 0.206, 4.441], [9.504, 9.866, 9.299], [11.497, 8.882, 7.156], [3.827, 5.528, 6.495], [10.963, 0.958, 11.606], [9.442, 3.817, 2.669], [3.49, 6.456, 3.77], [3.019, 2.483, 10.029], [1.023, 10.367, 7.586], [7.461, 10.619, 8.216], [0.816, 1.851, 9.154], [1.394, 6.467, 11.086], [7.244, 0.634, 6.954], [11.5, 5.212, 1.238], [2.905, 8.87, 3.663], [6.654, 5.862, 0.109], [11.85, 3.624, 6.485], [9.114, 5.701, 0.639], [10.572, 5.515, 7.747], [7.406, 1.001, 11.946], [3.083, 2.507, 0.605], [5.054, 2.025, 7.974], [11.379, 6.618, 5.734], [7.438, 2.581, 4.116], [6.022, 3.536, 6.213], [4.597, 5.018, 1.233], [3.356, 5.033, 11.289], [4.825, 10.093, 9.994], [4.47, 4.436, 8.67], [11.255, 5.599, 10.962], [11.496, 4.518, 3.817], [3.687, 10.232, 0.902], [4.043, 0.486, 12.025], [7.879, 8.095, 0.844], [8.287, 9.905, 2.48]], "Ni": [[10.793, 9.316, 2.604], [9.817, 11.261, 3.976], [7.336, 3.413, 1.191], [9.818, 8.904, 4.917], [3.382, 9.61, 7.94], [1.479, 8.122, 8.842], [7.643, 7.369, 4.904], [5.979, 5.765, 10.1], [7.409, 10.971, 10.6], [5.891, 8.786, 7.862], [5.795, 5.909, 4.984], [9.48, 7.847, 11.29], [11.975, 10.374, 11.82], [0.381, 0.032, 3.801]], "Zr": [[2.532, 11.212, 5.354], [0.635, 3.479, 11.455], [0.114, 0.705, 6.692], [1.227, 5.141, 8.624], [11.502, 7.948, 9.657], [11.822, 11.462, 9.497], [9.863, 11.319, 6.691], [2.522, 7.398, 1.15], [8.912, 8.026, 7.285], [6.516, 6.19, 7.489], [1.782, 4.581, 1.937], [3.865, 7.234, 8.983], [9.347, 2.248, 6.705], [1.826, 7.879, 6.279], [10.818, 3.177, 9.228], [5.615, 3.219, 11.34], [9.37, 3.181, 11.915], [7.12, 8.385, 10.212], [7.451, 9.939, 5.249], [4.168, 3.75, 3.873], [1.305, 0.304, 11.848], [12.171, 10.059, 4.763], [11.311, 11.699, 1.785], [0.402, 7.304, 3.363], [1.264, 10.053, 1.824], [2.684, 0.357, 2.425], [2.762, 12.215, 8.901], [1.275, 2.265, 4.28], [5.846, 0.415, 9.817], [11.878, 2.27, 1.61], [5.08, 10.888, 3.422], [5.632, 1.614, 1.877], [4.752, 7.945, 11.847], [5.697, 8.025, 2.569], [9.358, 10.604, 12.108], [6.232, 10.726, 0.456], [10.479, 1.527, 4.234], [11.522, 7.971, 0.52], [9.567, 7.036, 3.121], [4.783, 8.345, 5.679], [4.818, 1.154, 4.964], [8.813, 4.992, 5.498], [8.706, 5.773, 9.983], [2.693, 2.708, 6.906], [8.681, 0.821, 1.793], [9.058, 0.546, 9.545], [5.114, 11.309, 7.017], [7.488, 3.3, 8.753], [2.08, 9.577, 10.911], [6.921, 5.242, 2.903], [1.486, 5.042, 5.19]]}}, "structure_relaxed_by_dft": {"cubic_cell_side_angstrom": 12.331, "positions_angstrom": {"Mo": [[7.706, 0.223, 4.412], [9.567, 9.994, 9.306], [11.479, 8.78, 7.148], [3.833, 5.501, 6.473], [10.858, 0.936, 11.638], [9.392, 3.879, 2.627], [3.465, 6.461, 3.778], [2.999, 2.513, 10.004], [1.04, 10.241, 7.569], [7.456, 10.63, 8.197], [0.786, 1.942, 9.083], [1.302, 6.454, 11.046], [7.244, 0.663, 6.922], [11.512, 5.262, 1.205], [2.918, 8.896, 3.619], [6.655, 5.838, 0.15], [11.806, 3.619, 6.428], [9.107, 5.748, 0.67], [10.478, 5.563, 7.75], [7.333, 1.056, 11.897], [3.067, 2.487, 0.626], [5.022, 1.998, 7.996], [11.488, 6.554, 5.756], [7.313, 2.57, 4.117], [6.0, 3.478, 6.186], [4.61, 5.119, 1.24], [3.247, 5.033, 11.259], [4.841, 10.097, 10.049], [4.456, 4.41, 8.628], [11.201, 5.561, 10.86], [11.54, 4.465, 3.771], [3.662, 10.212, 0.847], [4.003, 0.455, 11.96], [8.032, 8.136, 1.054], [8.199, 10.021, 2.556]], "Ni": [[10.646, 9.323, 2.567], [9.917, 11.278, 4.031], [7.233, 3.384, 1.276], [9.788, 8.953, 4.992], [3.36, 9.575, 7.993], [1.464, 7.987, 8.81], [7.573, 7.423, 4.865], [5.929, 5.775, 10.14], [7.513, 11.012, 10.578], [5.907, 8.746, 7.888], [5.784, 5.808, 4.975], [9.442, 7.785, 11.301], [11.99, 10.443, 11.802], [0.362, 12.313, 3.922]], "Zr": [[2.569, 11.137, 5.37], [0.624, 3.493, 11.409], [0.144, 0.696, 6.593], [1.258, 5.098, 8.541], [11.441, 8.048, 9.722], [11.866, 11.539, 9.45], [9.907, 11.279, 6.68], [2.472, 7.322, 1.058], [8.876, 8.015, 7.255], [6.553, 6.125, 7.493], [1.811, 4.577, 1.906], [3.886, 7.202, 8.993], [9.354, 2.253, 6.754], [1.873, 7.851, 6.22], [10.759, 3.246, 9.253], [5.5, 3.246, 11.352], [9.232, 3.247, 11.882], [7.167, 8.426, 10.221], [7.378, 10.036, 5.322], [4.202, 3.664, 3.744], [1.264, 0.352, 11.828], [12.204, 9.906, 4.687], [11.304, 11.746, 1.91], [0.479, 7.19, 3.331], [1.192, 9.974, 1.706], [2.734, 0.165, 2.435], [2.694, 12.24, 8.929], [1.334, 2.224, 4.058], [5.884, 0.449, 9.803], [11.765, 2.314, 1.569], [5.179, 10.795, 3.374], [5.599, 1.462, 1.84], [4.762, 7.966, 11.862], [5.644, 7.969, 2.542], [9.418, 10.564, 12.156], [6.248, 10.711, 0.369], [10.429, 1.653, 4.229], [11.478, 8.008, 0.54], [9.653, 7.049, 3.265], [4.818, 8.314, 5.71], [4.851, 1.035, 4.93], [8.848, 4.976, 5.465], [8.589, 5.769, 9.975], [2.731, 2.61, 6.805], [8.67, 0.799, 1.757], [9.075, 0.601, 9.5], [5.049, 11.317, 7.151], [7.434, 3.275, 8.856], [2.068, 9.568, 10.808], [7.009, 5.324, 2.957], [1.549, 4.946, 5.171]]}}, "run_times": ["tight r²SCAN relaxation in our DFT code, 6 runs (100 atoms): 47 to 214 s each on 16 vCPUs (AMD EPYC, Intel Xeon).", "r²SCAN relaxations in our DFT code at a strain of each sign, 23 runs (100 atoms): 82 to 228 s each on 16 vCPUs (AMD EPYC, Intel Xeon)."]}